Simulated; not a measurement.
{"material": "amorphous SiO₂/largely crystalline HfO₂ with an oxide layer of 50% V and 50% Zr", "family": "dipole layers between amorphous silica and largely crystalline hafnia", "design": {"dopant": "V", "codopant": "Zr", "share": 50}, "added_cations_1e14_per_cm2": {"V": 3.63, "Zr": 3.63}, "method": "Learned potentials made this structure. NEP89 quenched the two films, and PET-MAD relaxed them, and then, with every mass set to 25 u, melted the middle of the stack at 5000 K, held it at 3200 K for 4.5 ps, cooled it to 1400 K in 9 ps and then to 100 K, and relaxed it. r²SCAN at 500 eV (PAW, Γ point, dipole correction) then relaxed it for up to 12 steps, towards 0.12 eV/Å. Atoms tagged 0 stayed where the potentials put them, and those tagged 2 moved as one body. The undoped stacks' and crystalline oxides' values were calculated beforehand in the DFT code, with the same PAW files. A threshold shift is the vacuum step of a blank, which is the same stack with a layer of HfO₂, less this stack's.", "check_against_measurements": "This method missed its check: for six elements, differences between mean shifts were 0.32 V off, where 0.25 was allowed and predicting no change gives 0.44. That supports a large change's direction, and not its size. The other quantities are unchecked. No measured shift was compared for V. No measured shift was compared for Zr.", "limits": "There is no silicon channel, gate metal or fixed charge, and the layer was put at the interface by hand. The potentials have no explicit long-range electrostatics. PET-MAD's energies favour large dipoles more than r²SCAN's do, so it probably exaggerates differences between layers. The slab's free faces can set its gap. The melt's height is fixed by an assumed volume for each oxide, which the added thickness mostly repeats.", "note": "This is one small glass. Its step scatters from glass to glass by 0.6 to 1.2 V, depending on the layer, so only the mean of many is a prediction. A state's shares are as the DFT code divides it among the atoms, and another division would give other shares.", "zero_of_the_shifts": "The blank only adds HfO₂ to HfO₂, which should shift nothing, yet its vacuum step lies 0.26 ± 0.05 V from that of the stack with no layer, for an unknown cause. So the zero of these shifts is unsure by about that much, and those from the blank were mostly more negative than the measured ones. This layer's mean shift is negative from the blank and positive from the stack with no layer, so the calculation doesn't show which way it moves a threshold.", "threshold_shift_of_all_cells_V": {"mean": -0.211, "standard_error": 0.069, "cells": 127, "mean_from_the_stack_with_no_layer": 0.052}, "r2SCAN": {"vacuum_step_hafnia_less_silica_eV": -0.065, "slab_gap_eV": 1.057, "highest_filled_state_shares": {"O": 0.95, "Si": 0.0, "Hf": 0.05, "Zr": 0.0, "V": 0.0}, "lowest_empty_state_shares": {"O": 0.26, "Si": 0.02, "Hf": 0.0, "Zr": 0.01, "V": 0.71}, "threshold_shift_V": -1.317, "largest_force_left_eV_per_angstrom": 0.034, "dopants": {"V": {"effective_coordination_number": 4.33, "oxygen_bond_angstrom": 1.746, "share_of_its_oxygens_on_Si": 0.41, "share_of_its_oxygens_on_Hf": 0.47}, "Zr": {"effective_coordination_number": 4.86, "oxygen_bond_angstrom": 2.055, "share_of_its_oxygens_on_Si": 0.25, "share_of_its_oxygens_on_Hf": 0.62}}, "Si_O_Si_bridges": 41, "oxygens_on_one_Si": 13, "O_O_bonds": 0}, "structure_from_the_learned_potentials": {"cell_angstrom": [10.5, 10.5, 30.0], "elements": "O O O O O O O O Si O Si O O O Si O Si O O Si O Si O O Si Si Si O O O Si O O O Si O Si O O O Si O O O O O O O O Si Si Si Si O Si O O O O Si O O Si O Si O Si O O O Si Si Hf O O Hf Hf O O O O Hf O O O O O Hf O Hf O O O O Hf O O Hf O Hf O Hf O O O O O O Hf O O O O Hf Hf Hf O Hf O O Hf O O O Hf O Hf O O O Hf Hf O O Hf O Hf O O O Hf O Hf O O O O Zr O Zr V O O O V O O Zr O O O O V O O O O Zr V O", "tags": "00101010110110110010100000011110010101010110100010100010111100111010101121212222121221211112112121121212221122221211212211212212212211211112121111111111111111111111111111", "positions_angstrom": [[5.346, 7.885, 5.702], [6.791, 5.822, 6.103], [5.685, 2.525, 8.579], [0.037, 2.566, 6.918], [5.461, 6.275, 14.023], [3.437, 4.273, 8.337], [7.38, 5.287, 16.06], [1.665, 0.792, 5.95], [3.972, 8.661, 11.75], [6.551, 0.385, 12.23], [1.586, 2.216, 6.712], [7.479, 5.332, 10.217], [9.187, 7.333, 10.35], [2.336, 8.826, 7.448], [6.976, 1.837, 9.0], [1.827, 3.688, 10.152], [7.77, 0.373, 6.551], [4.191, 5.452, 6.078], [6.754, 2.518, 13.168], [1.474, 7.513, 7.925], [4.212, 1.912, 12.743], [8.383, 5.905, 6.372], [7.542, 0.557, 8.146], [5.347, 9.317, 7.898], [9.937, 8.491, 6.162], [5.214, 8.133, 9.013], [2.143, 9.734, 6.087], [10.308, 3.477, 11.887], [6.636, 7.928, 9.846], [3.374, 10.158, 11.73], [7.625, 6.932, 10.643], [5.153, 6.782, 8.098], [8.458, 3.424, 8.238], [1.644, 1.536, 12.149], [2.932, 2.97, 9.152], [5.31, 8.499, 12.631], [5.375, 6.476, 6.501], [1.492, 8.849, 14.51], [8.534, 5.994, 7.997], [2.915, 7.615, 12.481], [9.028, 3.075, 6.74], [5.201, 0.43, 14.551], [10.035, 4.716, 9.608], [8.937, 9.77, 6.252], [0.778, 5.874, 11.448], [9.098, 7.178, 5.626], [3.725, 9.862, 5.646], [1.899, 6.135, 7.145], [7.654, 1.98, 10.463], [8.52, 4.809, 9.108], [2.237, 8.332, 15.981], [2.922, 4.879, 6.906], [5.168, 9.394, 6.27], [10.449, 7.977, 7.617], [4.406, 0.262, 15.982], [0.84, 8.941, 5.383], [4.112, 8.261, 10.177], [9.164, 1.446, 12.599], [7.38, 6.968, 12.243], [7.668, 1.622, 12.073], [6.382, 10.398, 5.837], [2.355, 1.893, 8.098], [0.253, 7.23, 10.702], [3.585, 1.946, 10.257], [5.62, 1.304, 13.262], [8.192, 1.866, 6.043], [3.201, 1.279, 11.668], [2.261, 3.598, 6.114], [1.369, 7.425, 9.545], [8.988, 4.465, 5.888], [0.551, 4.379, 10.803], [6.336, 7.478, 13.393], [3.971, 2.463, 24.192], [9.353, 7.498, 20.316], [2.682, 4.216, 24.562], [8.292, 3.929, 17.369], [1.306, 4.215, 23.092], [0.184, 9.465, 22.795], [7.964, 5.958, 22.601], [7.958, 9.46, 22.601], [4.058, 4.188, 20.762], [3.968, 9.463, 24.192], [6.83, 7.698, 20.934], [5.437, 5.964, 22.794], [5.122, 7.713, 24.613], [9.623, 9.548, 18.965], [2.71, 9.463, 22.609], [8.067, 2.414, 20.449], [8.91, 2.553, 16.033], [0.457, 7.963, 19.046], [3.594, 1.676, 16.199], [7.928, 7.712, 24.553], [4.046, 0.75, 20.355], [1.098, 8.058, 17.044], [1.305, 7.716, 23.094], [9.382, 4.155, 20.865], [2.677, 0.713, 24.563], [2.954, 9.649, 20.579], [6.759, 5.859, 19.035], [3.974, 5.963, 24.19], [5.159, 4.255, 17.065], [6.557, 4.214, 23.087], [5.595, 7.547, 16.983], [10.368, 7.716, 24.617], [5.124, 4.214, 24.614], [2.68, 7.716, 24.565], [4.202, 5.943, 18.907], [1.589, 4.303, 20.993], [9.216, 9.463, 24.184], [2.714, 5.967, 22.608], [0.186, 2.465, 22.796], [5.432, 9.465, 22.797], [6.762, 4.132, 20.952], [9.218, 2.464, 24.185], [1.494, 4.949, 15.373], [0.274, 0.765, 19.264], [5.12, 0.714, 24.616], [2.988, 2.418, 20.518], [7.927, 0.716, 24.55], [10.367, 0.714, 24.614], [2.821, 6.012, 20.446], [5.589, 10.429, 16.979], [7.93, 4.216, 24.562], [4.077, 7.975, 20.353], [6.55, 0.715, 23.084], [7.96, 2.472, 22.601], [8.144, 9.508, 20.426], [0.189, 5.966, 22.801], [10.371, 4.212, 24.616], [1.468, 2.454, 19.215], [1.303, 0.715, 23.092], [9.218, 5.962, 24.187], [1.299, 5.98, 19.068], [3.512, 4.393, 15.336], [6.552, 7.715, 23.084], [7.013, 3.04, 18.656], [5.417, 4.265, 19.269], [1.016, 3.458, 14.099], [2.903, 6.848, 15.647], [2.712, 2.461, 22.61], [8.232, 5.854, 20.473], [5.434, 2.465, 22.796], [0.307, 4.147, 19.406], [1.534, 0.725, 21.028], [8.439, 10.379, 15.863], [9.357, 0.796, 20.688], [1.922, 3.887, 17.101], [4.941, 5.932, 15.888], [3.936, 2.88, 18.575], [7.096, 9.082, 16.705], [3.554, 3.281, 16.9], [0.226, 1.05, 14.439], [1.687, 9.644, 19.041], [10.108, 5.088, 16.106], [0.338, 2.203, 13.08], [6.978, 9.093, 18.757], [3.328, 9.53, 16.065], [8.809, 6.532, 15.514], [1.57, 7.762, 20.893], [0.554, 6.46, 14.09], [9.486, 2.569, 18.782], [0.395, 8.342, 11.941], [1.348, 7.731, 13.251], [9.2, 5.217, 18.598], [6.92, 0.701, 20.899], [8.684, 7.72, 16.935], [7.285, 7.995, 14.631], [5.645, 7.538, 19.175], [9.684, 1.044, 15.87], [0.22, 0.781, 17.13]]}, "structure_after_r2SCAN": {"cell_angstrom": [10.5, 10.5, 30.0], "elements": "O O O O O O O O Si O Si O O O Si O Si O O Si O Si O O Si Si Si O O O Si O O O Si O Si O O O Si O O O O O O O O Si Si Si Si O Si O O O O Si O O Si O Si O Si O O O Si Si Hf O O Hf Hf O O O O Hf O O O O O Hf O Hf O O O O Hf O O Hf O Hf O Hf O O O O O O Hf O O O O Hf Hf Hf O Hf O O Hf O O O Hf O Hf O O O Hf Hf O O Hf O Hf O O O Hf O Hf O O O O Zr O Zr V O O O V O O Zr O O O O V O O O O Zr V O", "tags": "00101010110110110010100000011110010101010110100010100010111100111010101121212222121221211112112121121212221122221211212211212212212211211112121111111111111111111111111111", "positions_angstrom": [[5.346, 7.885, 5.702], [6.791, 5.822, 6.103], [5.823, 2.614, 8.677], [0.037, 2.566, 6.918], [5.65, 6.295, 14.003], [3.437, 4.273, 8.337], [7.576, 5.33, 16.039], [1.665, 0.792, 5.95], [4.102, 8.69, 11.774], [6.818, 0.329, 12.15], [1.586, 2.216, 6.712], [7.5, 5.363, 10.214], [9.247, 7.362, 10.303], [2.336, 8.826, 7.448], [7.108, 1.878, 9.028], [1.827, 3.679, 10.143], [7.77, 0.373, 6.551], [4.191, 5.452, 6.078], [7.094, 2.424, 13.162], [1.474, 7.513, 7.925], [4.563, 1.966, 12.581], [8.383, 5.905, 6.372], [7.542, 0.557, 8.146], [5.347, 9.317, 7.898], [9.937, 8.491, 6.162], [5.214, 8.133, 9.013], [2.143, 9.734, 6.087], [10.36, 3.496, 11.933], [6.667, 7.937, 9.802], [3.564, 10.207, 11.749], [7.683, 6.97, 10.605], [5.153, 6.782, 8.098], [8.458, 3.424, 8.238], [1.912, 1.643, 12.175], [2.932, 2.97, 9.152], [5.442, 8.517, 12.64], [5.375, 6.476, 6.501], [1.685, 8.941, 14.497], [8.534, 5.994, 7.997], [3.022, 7.654, 12.478], [9.028, 3.075, 6.74], [5.358, 0.407, 14.415], [10.025, 4.681, 9.619], [8.937, 9.77, 6.252], [0.795, 5.882, 11.424], [9.098, 7.178, 5.626], [3.725, 9.862, 5.646], [1.899, 6.135, 7.145], [7.894, 1.969, 10.439], [8.52, 4.809, 9.108], [2.458, 8.402, 15.955], [2.922, 4.879, 6.906], [5.168, 9.394, 6.27], [10.449, 7.977, 7.617], [4.65, 0.305, 15.893], [0.84, 8.941, 5.383], [4.154, 8.27, 10.198], [9.475, 1.308, 12.506], [7.507, 7.023, 12.201], [7.974, 1.538, 12.035], [6.382, 10.398, 5.837], [2.355, 1.893, 8.098], [0.3, 7.257, 10.707], [3.667, 1.966, 10.195], [5.902, 1.273, 13.173], [8.192, 1.866, 6.043], [3.43, 1.326, 11.647], [2.261, 3.598, 6.114], [1.407, 7.436, 9.536], [8.988, 4.465, 5.888], [0.56, 4.382, 10.81], [6.505, 7.511, 13.385], [4.163, 2.574, 24.148], [9.542, 7.584, 20.261], [2.874, 4.327, 24.518], [8.485, 3.956, 17.36], [1.497, 4.326, 23.048], [0.375, 9.576, 22.752], [8.155, 6.069, 22.558], [8.15, 9.571, 22.557], [4.237, 4.286, 20.713], [4.16, 9.574, 24.149], [7.014, 7.809, 20.882], [5.628, 6.075, 22.75], [5.314, 7.824, 24.569], [9.807, 9.653, 18.934], [2.901, 9.574, 22.566], [8.259, 2.511, 20.42], [9.065, 2.58, 15.975], [0.641, 8.065, 19.008], [3.856, 1.724, 16.123], [8.119, 7.823, 24.51], [4.231, 0.847, 20.317], [1.312, 8.154, 17.012], [1.497, 7.827, 23.05], [9.573, 4.258, 20.825], [2.869, 0.824, 24.52], [3.137, 9.749, 20.541], [6.934, 5.955, 18.997], [4.165, 6.074, 24.146], [5.37, 4.292, 17.031], [6.748, 4.326, 23.043], [5.81, 7.62, 16.938], [10.56, 7.827, 24.573], [5.316, 4.325, 24.571], [2.871, 7.827, 24.522], [4.389, 6.027, 18.849], [1.771, 4.419, 20.945], [9.408, 9.574, 24.141], [2.905, 6.078, 22.565], [0.378, 2.577, 22.752], [5.624, 9.577, 22.753], [6.95, 4.24, 20.907], [9.41, 2.576, 24.142], [1.733, 5.018, 15.36], [0.467, 0.864, 19.232], [5.311, 0.826, 24.573], [3.168, 2.506, 20.484], [8.118, 0.827, 24.506], [10.558, 0.825, 24.57], [3.005, 6.114, 20.397], [5.878, 10.525, 16.848], [8.121, 4.328, 24.519], [4.248, 8.07, 20.291], [6.741, 0.826, 23.041], [8.152, 2.583, 22.558], [8.322, 9.617, 20.384], [0.38, 6.077, 22.757], [10.562, 4.324, 24.572], [1.654, 2.567, 19.172], [1.495, 0.826, 23.048], [9.41, 6.073, 24.144], [1.493, 6.075, 19.006], [3.737, 4.455, 15.299], [6.744, 7.826, 23.04], [7.19, 3.112, 18.634], [5.61, 4.357, 19.244], [1.26, 3.557, 14.037], [3.103, 6.917, 15.613], [2.903, 2.572, 22.566], [8.415, 5.952, 20.431], [5.625, 2.577, 22.753], [0.495, 4.256, 19.368], [1.726, 0.832, 20.978], [8.691, 10.38, 15.767], [9.553, 0.91, 20.65], [2.139, 3.903, 17.035], [5.176, 5.974, 15.885], [4.133, 2.941, 18.526], [7.336, 9.112, 16.671], [3.781, 3.317, 16.853], [0.47, 1.146, 14.432], [1.87, 9.748, 18.996], [10.338, 5.12, 16.075], [0.573, 2.264, 13.08], [7.182, 9.169, 18.7], [3.573, 9.577, 16.032], [9.023, 6.548, 15.484], [1.752, 7.867, 20.84], [0.737, 6.539, 14.075], [9.674, 2.669, 18.725], [0.486, 8.379, 11.922], [1.47, 7.828, 13.248], [9.364, 5.294, 18.551], [7.111, 0.802, 20.841], [8.926, 7.764, 16.891], [7.484, 8.025, 14.591], [5.827, 7.63, 19.137], [9.876, 1.094, 15.829], [0.399, 0.867, 17.099]]}, "run_times": ["melt and quench of 2 cells with the learned potential PET-MAD, 64 runs (170 atoms): 2,926 to 6,431 s each on 4 vCPUs (AMD EPYC, Intel Xeon).", "r²SCAN relaxation, 128 runs (170 atoms): 110 to 1,240 s each on 16 vCPUs (AMD EPYC, Intel Xeon).", "HSE06 single point, 3 runs (170 atoms): 637 to 2,384 s each on 16 vCPUs (AMD EPYC, Intel Xeon)."]}